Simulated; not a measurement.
{"material": "amorphous SiO₂/largely crystalline HfO₂ with an oxide layer of 75% Tl and 25% Lu", "family": "dipole layers between amorphous silica and largely crystalline hafnia", "design": {"dopant": "Tl", "codopant": "Lu", "share": 25}, "added_cations_1e14_per_cm2": {"Lu": 1.81, "Tl": 5.44}, "method": "Learned potentials made this structure. NEP89 quenched the two films, and PET-MAD relaxed them, and then, with every mass set to 25 u, melted the middle of the stack at 5000 K, held it at 3200 K for 4.5 ps, cooled it to 1400 K in 9 ps and then to 100 K, and relaxed it. r²SCAN at 500 eV (PAW, Γ point, dipole correction) then relaxed it for up to 12 steps, towards 0.12 eV/Å. Atoms tagged 0 stayed where the potentials put them, and those tagged 2 moved as one body. The undoped stacks' and crystalline oxides' values were calculated beforehand in the DFT code, with the same PAW files. A threshold shift is the vacuum step of a blank, which is the same stack with a layer of HfO₂, less this stack's.", "check_against_measurements": "This method missed its check: for six elements, differences between mean shifts were 0.32 V off, where 0.25 was allowed and predicting no change gives 0.44. That supports a large change's direction, and not its size. The other quantities are unchecked. No measured shift was compared for Lu. No measured shift was compared for Tl.", "limits": "There is no silicon channel, gate metal or fixed charge, and the layer was put at the interface by hand. The potentials have no explicit long-range electrostatics. PET-MAD's energies favour large dipoles more than r²SCAN's do, so it probably exaggerates differences between layers. The slab's free faces can set its gap. The melt's height is fixed by an assumed volume for each oxide, which the added thickness mostly repeats.", "note": "This is one small glass. Its step scatters from glass to glass by 0.6 to 1.2 V, depending on the layer, so only the mean of many is a prediction. A state's shares are as the DFT code divides it among the atoms, and another division would give other shares.", "zero_of_the_shifts": "The blank only adds HfO₂ to HfO₂, which should shift nothing, yet its vacuum step lies 0.26 ± 0.05 V from that of the stack with no layer, for an unknown cause. So the zero of these shifts is unsure by about that much, and those from the blank were mostly more negative than the measured ones.", "threshold_shift_of_all_cells_V": {"mean": -0.872, "standard_error": 0.071, "cells": 125, "mean_from_the_stack_with_no_layer": -0.607}, "r2SCAN": {"vacuum_step_hafnia_less_silica_eV": 0.43, "slab_gap_eV": 3.402, "highest_filled_state_shares": {"Si": 0.0, "O": 0.66, "Hf": 0.04, "Lu": 0.01, "Tl": 0.28}, "lowest_empty_state_shares": {"Si": 0.16, "O": 0.56, "Hf": 0.03, "Lu": 0.03, "Tl": 0.23}, "threshold_shift_V": -1.391, "largest_force_left_eV_per_angstrom": 0.079, "dopants": {"Lu": {"effective_coordination_number": 4.08, "oxygen_bond_angstrom": 2.135, "share_of_its_oxygens_on_Si": 0.7, "share_of_its_oxygens_on_Hf": 0.4}, "Tl": {"effective_coordination_number": 3.37, "oxygen_bond_angstrom": 2.64, "share_of_its_oxygens_on_Si": 0.33, "share_of_its_oxygens_on_Hf": 0.72}}, "Si_O_Si_bridges": 44, "oxygens_on_one_Si": 8, "O_O_bonds": 0}, "structure_from_the_learned_potentials": {"cell_angstrom": [10.5, 10.5, 29.0], "elements": "Si O Si O O Si Si O Si O O O O Si O Si O O O O Si O Si O O Si Si Si O O O O Si O O Si O O O Si O O O Si O Si O O O O O O O Si Si O O O O O O O Si Si Si O Si O O Si O O Hf Hf Hf Hf Hf O O O Hf Hf O Hf Hf O O O O O O Hf O O O O O O Hf Hf O Hf O O O O O O Hf O O O Hf O Hf O Hf Hf O O O O O Hf O Hf O O O O O Hf Hf O Hf Hf O O O O O O O O O Lu O Tl Tl O Lu O Tl Tl Tl O Tl O", "tags": "11110010100100000000010111100001010100101010001010110011000111111111001122212222211122112112121211111212111212122212112122121212122112212111212211111111111111", "positions_angstrom": [[7.754, 5.078, 8.88], [5.219, 3.352, 11.62], [2.135, 1.442, 13.079], [3.144, 7.756, 14.492], [0.617, 8.298, 5.73], [5.634, 7.336, 8.411], [6.474, 4.492, 11.572], [6.863, 6.361, 8.86], [0.381, 9.5, 11.981], [8.092, 10.269, 7.806], [0.619, 5.64, 5.866], [5.149, 8.199, 9.709], [3.835, 1.949, 5.24], [0.667, 4.243, 6.696], [4.625, 6.351, 7.585], [8.202, 0.136, 6.212], [4.425, 3.103, 7.481], [7.179, 9.641, 5.4], [0.771, 4.534, 8.294], [8.822, 2.155, 8.44], [4.677, 1.736, 8.32], [7.385, 4.241, 10.199], [8.435, 2.931, 7.074], [2.863, 9.599, 9.522], [9.317, 9.685, 12.328], [2.418, 5.845, 10.876], [3.814, 3.031, 10.959], [1.352, 7.004, 6.326], [7.817, 1.752, 6.089], [5.42, 7.312, 5.238], [9.778, 3.491, 6.374], [0.478, 9.265, 10.378], [3.579, 0.453, 5.883], [6.747, 10.332, 12.606], [2.006, 3.444, 6.263], [3.657, 8.418, 10.294], [9.753, 10.49, 5.732], [1.272, 7.04, 7.959], [3.031, 6.961, 9.94], [5.799, 8.831, 5.805], [3.544, 8.575, 11.912], [2.869, 7.014, 5.777], [2.881, 3.978, 16.139], [7.788, 0.97, 8.855], [6.238, 1.427, 8.644], [0.658, 9.84, 6.228], [9.245, 5.82, 8.812], [2.009, 0.063, 5.673], [0.832, 5.819, 10.412], [0.725, 9.852, 7.837], [8.109, 0.563, 10.374], [8.606, 1.643, 12.8], [3.978, 0.544, 7.461], [3.627, 3.347, 6.086], [2.605, 7.745, 13.014], [1.144, 1.235, 9.558], [5.976, 8.555, 7.398], [4.214, 4.76, 5.487], [7.401, 4.099, 7.597], [2.56, 6.167, 12.435], [1.054, 8.276, 12.808], [3.953, 1.991, 9.747], [8.971, 3.256, 12.898], [0.343, 6.021, 8.878], [8.13, 0.302, 12.001], [7.506, 4.007, 12.725], [1.329, 10.17, 9.306], [10.001, 3.495, 11.673], [4.566, 9.791, 5.322], [4.319, 6.324, 5.982], [1.316, 2.164, 14.259], [2.937, 4.351, 10.418], [6.855, 4.354, 22.23], [9.442, 2.601, 23.328], [4.192, 9.603, 23.321], [2.323, 4.378, 18.074], [9.444, 9.601, 23.326], [8.296, 0.854, 23.754], [5.446, 6.102, 21.745], [2.724, 6.103, 21.941], [1.608, 4.354, 22.232], [5.398, 6.178, 19.564], [5.816, 5.904, 11.736], [10.405, 2.841, 19.672], [9.442, 6.1, 23.328], [5.486, 4.357, 23.705], [9.345, 7.913, 19.989], [4.174, 0.991, 16.779], [0.236, 7.856, 23.694], [4.129, 7.803, 20.033], [9.348, 1.087, 19.43], [1.609, 7.854, 22.225], [1.388, 9.4, 18.139], [8.294, 4.354, 23.756], [3.52, 1.104, 13.834], [0.235, 4.349, 23.702], [9.134, 6.418, 17.932], [6.638, 0.762, 20.097], [2.643, 7.688, 18.666], [2.755, 0.551, 18.3], [4.137, 0.665, 19.787], [6.858, 7.849, 22.226], [3.852, 9.251, 18.028], [2.721, 2.606, 21.944], [6.61, 9.573, 18.031], [0.467, 3.397, 17.782], [1.251, 0.31, 12.369], [0.197, 2.596, 21.746], [5.319, 2.433, 19.565], [7.976, 6.1, 21.934], [6.667, 7.862, 20.121], [5.443, 2.612, 21.745], [6.859, 0.854, 22.226], [2.721, 9.604, 21.933], [10.474, 9.683, 19.589], [5.485, 0.855, 23.693], [7.82, 0.762, 18.12], [5.284, 9.526, 19.622], [8.295, 7.847, 23.754], [1.4, 4.358, 20.053], [7.971, 2.606, 21.94], [3.045, 7.858, 23.752], [8.727, 1.291, 16.441], [4.192, 2.605, 23.331], [1.343, 7.855, 20.148], [1.606, 0.854, 22.227], [9.161, 9.483, 17.978], [3.045, 0.852, 23.752], [1.29, 6.23, 18.071], [0.194, 9.605, 21.741], [5.486, 7.854, 23.697], [7.947, 7.89, 18.486], [3.045, 2.06, 15.628], [3.045, 4.357, 23.762], [4.194, 6.104, 23.33], [10.331, 6.108, 19.555], [5.444, 9.6, 21.738], [3.483, 2.849, 18.699], [6.425, 6.588, 17.915], [9.245, 4.383, 19.807], [0.201, 6.099, 21.748], [1.359, 0.861, 19.943], [0.235, 0.849, 23.7], [7.968, 9.601, 21.944], [2.532, 2.485, 11.84], [10.313, 2.491, 15.897], [6.071, 4.325, 19.997], [7.738, 4.549, 17.054], [5.042, 9.351, 15.776], [3.76, 5.851, 18.398], [0.842, 3.111, 10.248], [6.542, 2.314, 18.026], [6.363, 1.638, 14.3], [6.822, 7.754, 12.94], [4.51, 5.75, 15.104], [1.585, 1.273, 16.707], [0.105, 9.264, 15.934], [9.437, 3.612, 14.371]]}, "structure_after_r2SCAN": {"cell_angstrom": [10.5, 10.5, 29.0], "elements": "Si O Si O O Si Si O Si O O O O Si O Si O O O O Si O Si O O Si Si Si O O O O Si O O Si O O O Si O O O Si O Si O O O O O O O Si Si O O O O O O O Si Si Si O Si O O Si O O Hf Hf Hf Hf Hf O O O Hf Hf O Hf Hf O O O O O O Hf O O O O O O Hf Hf O Hf O O O O O O Hf O O O Hf O Hf O Hf Hf O O O O O Hf O Hf O O O O O Hf Hf O Hf Hf O O O O O O O O O Lu O Tl Tl O Lu O Tl Tl Tl O Tl O", "tags": "11110010100100000000010111100001010100101010001010110011000111111111001122212222211122112112121211111212111212122212112122121212122112212111212211111111111111", "positions_angstrom": [[7.755, 5.079, 8.888], [5.183, 3.443, 11.58], [2.157, 1.308, 13.001], [3.095, 7.657, 14.522], [0.617, 8.298, 5.73], [5.634, 7.336, 8.411], [6.514, 4.489, 11.6], [6.863, 6.361, 8.86], [0.413, 9.379, 11.92], [8.092, 10.269, 7.806], [0.619, 5.64, 5.866], [5.144, 8.182, 9.706], [3.835, 1.949, 5.24], [0.667, 4.243, 6.696], [4.625, 6.351, 7.585], [8.202, 0.136, 6.212], [4.425, 3.103, 7.481], [7.179, 9.641, 5.4], [0.771, 4.534, 8.294], [8.822, 2.155, 8.44], [4.677, 1.736, 8.32], [7.391, 4.234, 10.198], [8.435, 2.931, 7.074], [2.878, 9.565, 9.533], [9.359, 9.582, 12.259], [2.398, 5.815, 10.87], [3.794, 3.035, 10.949], [1.352, 7.004, 6.326], [7.817, 1.752, 6.089], [5.42, 7.312, 5.238], [9.778, 3.491, 6.374], [0.486, 9.141, 10.312], [3.579, 0.453, 5.883], [6.792, 10.052, 12.577], [2.006, 3.444, 6.263], [3.664, 8.379, 10.321], [9.753, 10.49, 5.732], [1.272, 7.04, 7.959], [3.033, 6.926, 9.939], [5.799, 8.831, 5.805], [3.542, 8.502, 11.933], [2.869, 7.014, 5.777], [2.858, 3.625, 16.101], [7.788, 0.97, 8.855], [6.238, 1.427, 8.644], [0.658, 9.84, 6.228], [9.244, 5.818, 8.793], [2.009, 0.063, 5.673], [0.808, 5.824, 10.419], [0.725, 9.852, 7.837], [8.094, 0.516, 10.359], [8.552, 1.485, 12.792], [3.978, 0.544, 7.461], [3.627, 3.347, 6.086], [2.615, 7.65, 13.03], [1.143, 1.182, 9.56], [5.976, 8.555, 7.398], [4.214, 4.76, 5.487], [7.401, 4.099, 7.597], [2.589, 6.083, 12.426], [1.062, 8.16, 12.757], [3.957, 1.988, 9.742], [8.928, 3.089, 12.92], [0.34, 6.02, 8.883], [8.123, 0.146, 11.97], [7.494, 3.87, 12.725], [1.34, 10.116, 9.312], [9.972, 3.365, 11.711], [4.566, 9.791, 5.322], [4.319, 6.324, 5.982], [1.274, 1.91, 14.197], [2.886, 4.321, 10.382], [6.8, 3.93, 22.154], [9.387, 2.177, 23.253], [4.137, 9.179, 23.246], [2.264, 3.977, 18.041], [9.389, 9.177, 23.25], [8.24, 0.43, 23.678], [5.391, 5.678, 21.67], [2.669, 5.679, 21.865], [1.553, 3.93, 22.157], [5.333, 5.767, 19.486], [6.003, 5.955, 11.809], [10.339, 2.426, 19.62], [9.386, 5.676, 23.252], [5.431, 3.933, 23.629], [9.271, 7.493, 19.923], [4.111, 0.612, 16.694], [0.181, 7.432, 23.619], [4.056, 7.392, 19.953], [9.294, 0.673, 19.366], [1.554, 7.43, 22.149], [1.326, 8.997, 18.064], [8.239, 3.93, 23.681], [3.548, 0.969, 13.733], [0.18, 3.925, 23.627], [9.059, 5.979, 17.878], [6.587, 0.343, 20.01], [2.577, 7.286, 18.592], [2.686, 0.138, 18.227], [4.081, 0.25, 19.694], [6.802, 7.425, 22.151], [3.802, 8.843, 17.936], [2.666, 2.182, 21.869], [6.555, 9.17, 17.957], [0.408, 2.996, 17.729], [1.321, 0.189, 12.215], [0.142, 2.172, 21.671], [5.27, 2.018, 19.485], [7.921, 5.676, 21.859], [6.604, 7.434, 20.037], [5.388, 2.188, 21.67], [6.804, 0.43, 22.151], [2.666, 9.181, 21.858], [10.423, 9.258, 19.524], [5.43, 0.431, 23.618], [7.771, 0.344, 18.069], [5.223, 9.109, 19.55], [8.24, 7.423, 23.678], [1.349, 3.929, 19.985], [7.916, 2.182, 21.864], [2.99, 7.434, 23.676], [8.693, 0.873, 16.35], [4.137, 2.181, 23.255], [1.274, 7.448, 20.067], [1.551, 0.43, 22.151], [9.105, 9.069, 17.914], [2.99, 0.428, 23.677], [1.227, 5.815, 18.022], [0.139, 9.181, 21.665], [5.431, 7.43, 23.622], [7.894, 7.472, 18.413], [2.996, 1.725, 15.586], [2.99, 3.933, 23.686], [4.138, 5.68, 23.255], [10.264, 5.69, 19.493], [5.389, 9.176, 21.662], [3.433, 2.437, 18.626], [6.338, 6.2, 17.819], [9.184, 3.96, 19.76], [0.146, 5.675, 21.672], [1.306, 0.438, 19.863], [0.18, 0.425, 23.625], [7.913, 9.177, 21.869], [2.53, 2.448, 11.832], [10.267, 2.145, 15.859], [6.009, 3.91, 19.896], [7.647, 4.183, 16.973], [5.027, 9.055, 15.746], [3.704, 5.446, 18.307], [0.821, 3.051, 10.277], [6.477, 1.871, 17.929], [6.477, 1.295, 14.493], [7.09, 7.59, 13.228], [4.446, 5.55, 15.321], [1.52, 0.877, 16.607], [-0.014, 9.072, 15.837], [9.393, 3.39, 14.405]]}, "run_times": ["melt and quench of 2 cells with the learned potential PET-MAD, 64 runs (158 atoms): 1,978 to 5,809 s each on 4 vCPUs (AMD EPYC, Intel Xeon).", "r²SCAN relaxation, 126 runs (158 atoms): 113 to 1,008 s each on 16 vCPUs (AMD EPYC, Intel Xeon).", "HSE06 single point, 3 runs (158 atoms): 393 to 486 s each on 16 vCPUs (AMD EPYC)."]}